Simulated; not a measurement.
{"formula": "YZrN2", "space_group": "R-3m", "property": "phonon spectrum", "method": {"name": "harmonic phonons by finite displacements in r²SCAN", "program": "The DFT code for the forces and phonopy 4.13 for the interpolation, with our own scripts for the force constants and sums", "known_error": "In our tests on crystals that r²SCAN makes metals without moments, the entropy at 298 K was typically 2% from the measured one and at worst 13% too low (13 crystals), the highest optical frequency at Γ, without any longitudinal shift, typically 4% and at worst 14% (14), and the zone's boundary wasn't tested."}, "notes": ["The force constants are from frozen waves at 8 distinct wavevectors, on a superlattice that is at least 13 Å across.", "The electrons are smeared by 0.15 eV, which weakens any anomaly that comes from the Fermi surface.", "The sums over the modes are given whether or not the crystal survives to each temperature, and leave out anharmonicity, thermal expansion and the electrons' part.", "The k-points can move a metal's low modes far: in our tests a denser mesh raised one by half in one metal, and made a large imaginary one real in another.", "An instability that the Fermi surface causes between the calculated wavevectors could be missed, as could a weak one to a uniform strain.", "The Debye temperature is that of a Debye spectrum with the same mean frequency, and can lie far from the usual one, which rests on the sound waves.", "The dispersion's lines are in the reciprocal axes of the conventional cell, and run from Γ up to the wave that doubles the primitive cell. A point with * is interpolated, which is least sure for the lowest branches, and can make a real mode imaginary.", "Wavevectors q are in the reciprocal axes of the conventional cell."], "values": {"has_imaginary_modes": false, "highest_frequency_cm-1": 542, "optical_frequencies_at_gamma_cm-1": [157, 157, 286, 435, 435, 450, 460, 460, 542], "frequencies_at_zone_boundary_cm-1": {"q = (0, 0, 3/2)": [117, 117, 130, 130, 193, 201, 427, 427, 450, 451, 451, 473], "q = (0, 1/2, 1)": [154, 154, 198, 202, 244, 290, 437, 441, 441, 460, 462, 535], "q = (1/2, 0, 1/2)": [174, 184, 188, 189, 254, 257, 440, 449, 451, 454, 477, 493]}, "dispersion_cm-1": {"(ζ, 0, 0)": {"ζ = 0": [0, 0, 0, 157, 157, 286, 435, 435, 450, 459, 459, 542], "ζ = 3/8*": [147, 155, 185, 225, 234, 242, 434, 439, 457, 462, 466, 483], "ζ = 3/4": [142, 144, 148, 178, 191, 236, 413, 420, 428, 450, 451, 493], "ζ = 9/8*": [95, 108, 149, 157, 165, 238, 425, 427, 437, 449, 456, 491], "ζ = 3/2": [154, 154, 198, 202, 244, 290, 437, 441, 441, 460, 462, 535]}, "(ζ, ζ, 0)": {"ζ = 0": [0, 0, 0, 157, 157, 286, 435, 435, 450, 459, 459, 542], "ζ = 1/6*": [124, 131, 182, 195, 212, 246, 421, 432, 451, 461, 462, 483], "ζ = 1/4": [143, 191, 201, 222, 223, 237, 415, 441, 450, 461, 473, 490], "ζ = 1/3*": [168, 185, 204, 226, 236, 247, 432, 458, 459, 463, 476, 483], "ζ = 1/2": [154, 154, 198, 202, 244, 290, 437, 441, 441, 460, 462, 535]}, "(0, 0, ζ)": {"ζ = 0": [0, 0, 0, 157, 157, 286, 435, 435, 450, 459, 459, 542], "ζ = 3/8*": [37, 37, 54, 156, 156, 279, 434, 434, 448, 458, 458, 534], "ζ = 3/4*": [71, 71, 106, 150, 150, 259, 431, 431, 445, 455, 455, 514], "ζ = 9/8*": [100, 100, 141, 141, 155, 232, 428, 428, 446, 452, 452, 488], "ζ = 3/2": [117, 117, 130, 130, 193, 201, 427, 427, 450, 451, 451, 473]}}, "density_of_states": {"bin_width_cm-1": 40, "percent_of_modes": [0, 1, 2, 10, 17, 11, 8, 0, 0, 0, 16, 27, 7, 1]}, "mean_frequency_cm-1": 322, "mean_frequency_by_element_cm-1": {"Y": 197, "Zr": 192, "N": 450}, "debye_temperature_of_the_mean_frequency_K": 618, "widest_gap_cm-1": 123, "branch_groups": [{"branches": 6, "range_cm-1": [0, 290], "kinetic_energy_percent": {"Y": 49, "Zr": 49}}, {"branches": 6, "range_cm-1": [413, 542], "kinetic_energy_percent": {"N": 98}}], "zero_point_energy_meV_per_atom": 59.9, "vibrational_free_energy_meV_per_atom": {"50 K": 60, "100 K": 59, "200 K": 51, "298 K": 34, "600 K": -52, "1000 K": -224}, "vibrational_entropy_J_per_K_mol_atoms": {"50 K": 0.6, "100 K": 3.8, "200 K": 12.1, "298 K": 19.4, "600 K": 34.8, "1000 K": 47.1}, "isochoric_heat_capacity_J_per_K_mol_atoms": {"50 K": 2.1, "100 K": 7.8, "200 K": 16.1, "298 K": 20.1, "600 K": 23.6, "1000 K": 24.4}, "isochoric_specific_heat_at_298_K_J_per_g_K": 0.386, "mean_on_site_force_constant_N_per_m": {"Y": 219, "Zr": 215, "N": 169}, "rms_displacement_along_one_axis_at_298_K_Å": {"Y": 0.054, "Zr": 0.055, "N": 0.064}, "rms_displacement_along_one_axis_at_0_K_Å": {"Y": 0.032, "Zr": 0.032, "N": 0.053}, "rms_displacement_by_axis_at_298_K_Å": {"Y": {"c": 0.056, "perpendicular to c": 0.053}, "Zr": {"c": 0.053, "perpendicular to c": 0.056}, "N": {"c": 0.063, "perpendicular to c": 0.064}}}, "structure": {"cell": {"a": 3.326, "c": 16.473}, "sites": [["Y", "3a", 0, 0, 0], ["Zr", "3b", 0, 0, 0.5], ["N", "6c", 0, 0, 0.2436]], "relaxed_in": "r²SCAN", "starting_structure": "a calculated one from the Alexandria database"}, "ground_state": {"method": "r²SCAN", "program": "dft", "energy_above_hull_meV_per_atom": 0, "magnetic_order": "none"}, "notes_on_the_results": {"notes": ["The zone's boundary is listed only where a wave doubles the cell. The softest mode there has 94% of its kinetic energy on Zr, and moves the atoms mostly perpendicular to c. Zr moves furthest."]}, "run_times": {"this_property": ["r²SCAN single point (4 atoms, 3,136 k-points): 14 s on 4 vCPUs (Intel Xeon).", "r²SCAN single point, 33 runs: from 10 s (4 atoms, 3,136 k-points) to 2.5 min (16 atoms, 784 k-points) on 16 vCPUs, summing to 27 min.", "phonopy, phonon spectrum and thermal properties from given force constants (4 atoms): 1 s on 4 vCPUs (Intel Xeon).", "phonopy, phonon density of states from given force constants (4 atoms): 1 s on 4 vCPUs (Intel Xeon).", "phonopy, phonon dispersion from given force constants (4 atoms): 1 s on 4 vCPUs (Intel Xeon).", "Together these used 7.1 vCPU-hours."]}}